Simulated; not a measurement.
{"formula": "YNiCu3", "space_group": "Cmcm", "property": "optical response and colour of a metal", "method": {"name": "r²SCAN", "program": "dft", "known_error": "In our tests on 21 metals, its reflectance near 633 nm missed the measured one by 4 percentage points in the median, but by 19 to 28 in copper, TiN and AuAl₂, and in an earlier test by 38 in VN."}, "notes": ["The spectrum is that of independent particles, without local fields or spin–orbit coupling. The free electrons' damping isn't calculated, but taken as 0.1 eV. The transitions between bands are smeared by 0.1 eV, and their lifetimes, which would smooth peaks and dips, are left out.", "A reflectance is a flat surface's at normal incidence, and the colour is that of its mirror reflection in daylight. They and ε are means over polarisations. The film is free-standing and has that mean ε, and the sunlight is AM1.5G. The sphere is far smaller than the wavelength, and a value for a range is a mean over photon energy.", "r²SCAN puts the filled d bands of Cu too high, so any transitions from them begin too low, in a true metal by some tenths of an eV.", "The lowest plasmon is taken as the first energy at which ε₁ rises through zero with an ε₂ under 2, or under 5 if that zero is sharp. The strongest peak of energy loss can lie far higher. Over 8 eV ε₁ often grazes zero, so the plasmon can be many eV wide, and another zero could have counted. Its energy hasn't been tested against measurement."], "structure": {"cell": {"a": 5.275, "b": 11.695, "c": 4.798}, "sites": [["Y", "4c", 0, 0.3933, 0.25], ["Ni", "4a", 0, 0, 0], ["Cu", "4c", 0, 0.8132, 0.25], ["Cu", "8g", 0.23, 0.1482, 0.25]], "relaxed_in": "r²SCAN", "starting_structure": "a calculated one from the Alexandria database"}, "values": {"unscreened_plasma_energy_of_free_electrons_eV": 4.01, "least_unscreened_plasma_energy_over_polarisations_eV": 3.57, "polarisation_of_plasmon_and_onset": "along a", "lowest_plasmon_eV": 13.2, "interband_onset_eV": null, "reflectance_percent": {"450 nm": 53, "550 nm": 55, "633 nm": 58, "650 nm": 59}, "permittivity_at_633_nm": {"ε1": -5.4, "ε2": 17}, "interband_ε2": {"0.5 eV": 87, "0.75 eV": 43, "1 eV": 31, "1.25 eV": 25, "1.5 eV": 20, "2 eV": 16, "3 eV": 10, "5 eV": 7.0}, "plasmonic_quality_−ε1/ε2_at_633_nm": 0.32, "colour_CIELAB": {"L*": 79, "a*": 1, "b*": 3, "C*": 3}, "sunlight_absorbed_by_an_opaque_piece_percent": 37, "daylight_through_a_10_nm_film_percent": 29, "width_of_hyperbolic_range_eV": 0.0, "absorption_of_a_small_sphere_in_water_um2_per_um3": {"400 to 700 nm": 20, "700 to 1350 nm": 5.7}, "mean_interband_ε2_from_800_to_2500_nm": 36}, "ground_state": {"method": "r²SCAN", "program": "dft", "energy_above_hull_meV_per_atom": 99, "magnetic_order": "none"}, "notes_on_the_results": {"notes": ["The free electrons' plasma energy is 4.01 eV (4.5 along a, 3.9 along b and 3.6 along c). The plasmon is given for light polarised along a, where the crystal conducts best. With the transitions between bands, the lowest plasmon lies at 13.20 eV, where that polarisation's ε₁ rises through zero and ε₂, with the free electrons' part, is 1.1.", "For light polarised along a, the ε₂ of the transitions between bands is already over 1 at 0.3 eV, the lowest energy that is looked at, so no onset is given. A clear window, in which it stays under 1 just above the plasmon, is looked for only where the plasmon lies under 5 eV.", "At 633 nm, depending on the polarisation, it reflects 57% along a, 58% along b and 59% along c, a contrast of 2 points.", "The absorption of a small sphere of it in water has no strong, clear peak between 0.5 and 5 eV, but rises to 70 μm² per μm³ by 5 eV. The sphere's plasmon needs ε₁ near −3.5 and a small ε₂."]}, "run_times": {"this_property": ["r²SCAN single point with independent-particle optics (10 atoms, 420 k-points, 210-point k-mesh for the optics, 154 bands, k·p interpolation between the k-points): 2.3 min on 4 vCPUs (Intel Xeon)."]}}